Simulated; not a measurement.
{"formula": "NaAsF6", "space_group": "Fm-3m", "property": "refractive index and optical absorption", "method": {"name": "r²SCAN by independent particles, moved to HSE06's gap, without excitons, local fields, phonons or spin–orbit coupling", "program": "dft", "known_error": "In our tests on 54 crystals with direct gaps over 1.2 eV, it missed the refractive index measured below the gap by 3% on average, while Abbe numbers were about a quarter too high, and absorption near the edge was often only half the measured."}, "notes": ["The onsets rest on HSE06's gap, which is too narrow in such halides, and leave out excitons, which lower a real edge and so take back part of that error. In our tests on five, that gap lay from 1.5 eV under the measured edge of absorption to 0.3 above it.", "The remaining notes are on the crystal's structure and ground state.", "A real form can lie above another if it is made at high pressure or temperature. DFT can also misrank two forms, as r²SCAN puts rutile above anatase, and hcp Co above bcc.", "The gap of a halide in r²SCAN is typically 25 to 35% too narrow, by our tests."], "caution": "The crystal's structure or ground state is in some doubt; see the notes after the results.", "structure": {"cell": {"a": 8.009}, "sites": [["Na", "4a", 0, 0, 0], ["As", "4b", 0.5, 0.5, 0.5], ["F", "24e", 0.2833, 0, 0]], "relaxed_in": "r²SCAN", "starting_structure": "a calculated one from the Materials Project"}, "values": {"refractive_index_at_long_wavelengths": 1.32, "electronic_permittivity": 1.73, "refractive_index_at_589_nm": 1.32, "abbe_number": 100, "onset_of_direct_absorption_at_1_per_μm_eV": 8.96, "onset_above_band_gap_eV": 0.84, "onset_of_direct_absorption_at_10_per_μm_eV": 9.15, "direct_absorption_at_589_nm_per_μm": 0, "efficiency_of_an_ideal_solar_cell_0.5_μm_thick_by_direct_absorption_percent": 0.0}, "ground_state": {"method": "r²SCAN", "program": "dft", "energy_above_hull_meV_per_atom": 10, "magnetic_order": "none"}, "notes_on_the_results": {"notes": ["Every transition is moved up by 1.57 eV, which makes the least direct gap 8.11 eV, as in HSE06. That is also its band gap.", "The transition across r²SCAN's least direct gap, at Γ, is forbidden or nearly so: its Kane energy 2|p|²/m is under 0.01 eV. The first transition at that point whose mean Kane energy is 1 eV or more lies 0.85 eV higher.", "Direct absorption that is under 1 per μm, but can still matter in a thick piece, begins at the least direct gap of 8.11 eV.", "Up to 15 eV, the mean ε₂, smoothed, has peaks of 1.4 at 9.9 eV, 3.5 at 13.6 eV and 1.0 at 14.6 eV.", "The remaining notes are on the crystal's structure and ground state.", "The crystal lies 10 meV per atom above another structure of this formula, one from the Materials Project in space group R-3."]}, "run_times": {"this_property": ["HSE06 single point (8 atoms, 4×4×4 k-mesh): 9 s on 16 vCPUs (AMD EPYC).", "r²SCAN single point with independent-particle optics, 2 runs (8 atoms, 5×5×5 k-mesh): 4 s (1 k-point for the optics, 20 empty bands) and 12 s (31 empty bands) on 4 vCPUs (AMD EPYC).", "Together these used 3.5 vCPU-minutes."]}}